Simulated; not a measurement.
{"formula": "NaTb(SO4)2·H2O", "space_group": "P3_121", "property": "Raman spectrum", "method": {"name": "harmonic modes at Γ, from force constants, Born charges and Raman tensors by perturbation theory in r²SCAN, with Placzek's formula for a powder's areas at 532 nm and 300 K, off resonance", "program": "Our DFT code, with our own scripts for the modes, their symmetries and their areas", "known_error": "In our tests on 40 insulators, half of 110 measured Raman lines were met within 1.4%, and nine in ten within 7%; none of those crystals had an imaginary mode at Γ."}, "notes": ["Strongest means of largest area. Widths aren't calculated, and a narrow line may stand taller.", "A mode whose frequency is imaginary or zero has no Raman strength.", "Only a few kinds of bond are examined in naming a mode's motion, so it may also stretch others.", "Polar modes are given at their transverse frequencies, with only the Raman area that is scattered within about 15 cm⁻¹ of those. Their longitudinal and oblique waves scatter at other frequencies, and are left out of the lines, the total and the shares.", "A negative frequency is an imaginary one.", "Our tests of these vibrations against measurement had no crystal with a partly filled 4f shell in the core.", "Stability away from Γ wasn't calculated.", "The remaining notes are on the crystal's structure and ground state.", "Tb is calculated as trivalent, with its 4f electrons held in the core, so their moment and levels are left out. Its PAW file is pslibrary's, regenerated with an added f projector that was set by agreement with VASP.", "Tb's filled 4f level can really lie above the anions' bands, and narrow the gap greatly.", "The gap in r²SCAN is usually too narrow, unless a real 4f level lies inside it."], "caution": "Some of these results are doubtful; see the notes after them.", "structure": {"cell": {"a": 6.848, "c": 12.687}, "sites": [["Na", "3a", 0.4733, 0, "1/3"], ["Tb", "3b", 0.4369, 0, "5/6"], ["H", "6c", 0.0425, 0.9506, 0.5432], ["S", "6c", 0.014, 0.4567, 0.4074], ["O", "3b", 0.0878, 0, "5/6"], ["O", "6c", 0.126, 0.3846, 0.9947], ["O", "6c", 0.1274, 0.6209, 0.8503], ["O", "6c", 0.1332, 0.6485, 0.3339], ["O", "6c", 0.1725, 0.414, 0.4682]], "relaxed_in": "r²SCAN", "starting_structure": "a calculated one from the Materials Project"}, "values": {"lines_allowed_by_symmetry": 65, "strongest_line_cm-1": null, "strongest_line_percent_of_area": null, "strongest_line_efficiency_1e-9_per_cm_per_sr": null, "total_efficiency_1e-9_per_cm_per_sr": null, "lines": [{"frequency_cm-1": -97, "symmetry": "E", "area_percent_of_strongest": null, "kinetic_energy_and_motion": "O 59%, H 37%; shifts H₂O groups"}, {"frequency_cm-1": 58, "symmetry": "E", "area_percent_of_strongest": null, "kinetic_energy_and_motion": "O 48%, Tb 42%"}, {"frequency_cm-1": 69, "symmetry": "A1", "area_percent_of_strongest": null, "kinetic_energy_and_motion": "Tb 58%, O 29%"}, {"frequency_cm-1": 78, "symmetry": "E", "area_percent_of_strongest": null, "kinetic_energy_and_motion": "O 49%, Tb 33%"}, {"frequency_cm-1": 105, "symmetry": "E", "area_percent_of_strongest": null, "kinetic_energy_and_motion": "O 66%, Na 18%"}, {"frequency_cm-1": 111, "symmetry": "A1", "area_percent_of_strongest": null, "kinetic_energy_and_motion": "O 47%, S 26%, Na 17%; shifts SO₄ groups"}, {"frequency_cm-1": 118, "symmetry": "E", "area_percent_of_strongest": null, "kinetic_energy_and_motion": "O 81%, Na 16%; turns SO₄ groups"}, {"frequency_cm-1": 125, "symmetry": "E", "area_percent_of_strongest": null, "kinetic_energy_and_motion": "O 33%, Na 31%, Tb 18%"}, {"frequency_cm-1": 134, "symmetry": "E", "area_percent_of_strongest": null, "kinetic_energy_and_motion": "O 57%, Tb 30%"}, {"frequency_cm-1": 134, "symmetry": "A1", "area_percent_of_strongest": null, "kinetic_energy_and_motion": "O 43%, Na 34%"}, {"frequency_cm-1": 144, "symmetry": "E", "area_percent_of_strongest": null, "kinetic_energy_and_motion": "Na 47%, O 28%, Tb 20%"}, {"frequency_cm-1": 146, "symmetry": "E", "area_percent_of_strongest": null, "kinetic_energy_and_motion": "O 45%, Na 29%, Tb 17%"}, {"frequency_cm-1": 158, "symmetry": "E", "area_percent_of_strongest": null, "kinetic_energy_and_motion": "O 47%, Tb 26%"}, {"frequency_cm-1": 159, "symmetry": "A1", "area_percent_of_strongest": null, "kinetic_energy_and_motion": "O 78%, S 19%; shifts SO₄ groups"}, {"frequency_cm-1": 167, "symmetry": "A1", "area_percent_of_strongest": null, "kinetic_energy_and_motion": "O 84%; turns SO₄ groups"}, {"frequency_cm-1": 174, "symmetry": "E", "area_percent_of_strongest": null, "kinetic_energy_and_motion": "O 75%"}, {"frequency_cm-1": 185, "symmetry": "E", "area_percent_of_strongest": null, "kinetic_energy_and_motion": "O 52%, Na 38%"}, {"frequency_cm-1": 192, "symmetry": "A1", "area_percent_of_strongest": null, "kinetic_energy_and_motion": "O 46%, Na 34%"}, {"frequency_cm-1": 195, "symmetry": "E", "area_percent_of_strongest": null, "kinetic_energy_and_motion": "O 59%, S 21%; shifts SO₄ groups"}, {"frequency_cm-1": 200, "symmetry": "E", "area_percent_of_strongest": null, "kinetic_energy_and_motion": "O 81%; turns SO₄ groups"}, {"frequency_cm-1": 207, "symmetry": "E", "area_percent_of_strongest": null, "kinetic_energy_and_motion": "O 73%, S 15%"}, {"frequency_cm-1": 208, "symmetry": "A1", "area_percent_of_strongest": null, "kinetic_energy_and_motion": "O 86%; turns SO₄ groups"}, {"frequency_cm-1": 215, "symmetry": "A1", "area_percent_of_strongest": null, "kinetic_energy_and_motion": "O 89%; turns SO₄ groups"}, {"frequency_cm-1": 222, "symmetry": "E", "area_percent_of_strongest": null, "kinetic_energy_and_motion": "O 66%, S 15%"}, {"frequency_cm-1": 229, "symmetry": "E", "area_percent_of_strongest": null, "kinetic_energy_and_motion": "O 65%"}, {"frequency_cm-1": 237, "symmetry": "E", "area_percent_of_strongest": null, "kinetic_energy_and_motion": "O 61%"}, {"frequency_cm-1": 239, "symmetry": "E", "area_percent_of_strongest": null, "kinetic_energy_and_motion": "O 68%, Na 25%"}, {"frequency_cm-1": 318, "symmetry": "E", "area_percent_of_strongest": null, "kinetic_energy_and_motion": "O 82%; shifts H₂O groups"}, {"frequency_cm-1": 318, "symmetry": "A1", "area_percent_of_strongest": null, "kinetic_energy_and_motion": "O 80%; shifts H₂O groups"}, {"frequency_cm-1": 343, "symmetry": "E", "area_percent_of_strongest": null, "kinetic_energy_and_motion": "H 77%, O 20%; turns H₂O groups"}, {"frequency_cm-1": 407, "symmetry": "E", "area_percent_of_strongest": null, "kinetic_energy_and_motion": "H 62%, O 36%; turns H₂O groups"}, {"frequency_cm-1": 420, "symmetry": "E", "area_percent_of_strongest": null, "kinetic_energy_and_motion": "O 75%, H 25%; bends SO₄ groups"}, {"frequency_cm-1": 428, "symmetry": "A1", "area_percent_of_strongest": null, "kinetic_energy_and_motion": "H 90%; turns H₂O groups"}, {"frequency_cm-1": 438, "symmetry": "E", "area_percent_of_strongest": null, "kinetic_energy_and_motion": "O 94%; bends SO₄ groups"}, {"frequency_cm-1": 445, "symmetry": "A1", "area_percent_of_strongest": null, "kinetic_energy_and_motion": "O 99%; bends SO₄ groups"}, {"frequency_cm-1": 454, "symmetry": "E", "area_percent_of_strongest": null, "kinetic_energy_and_motion": "H 69%, O 29%; turns H₂O groups"}, {"frequency_cm-1": 482, "symmetry": "A1", "area_percent_of_strongest": null, "kinetic_energy_and_motion": "O 99%; bends SO₄ groups"}, {"frequency_cm-1": 484, "symmetry": "E", "area_percent_of_strongest": null, "kinetic_energy_and_motion": "O 96%; bends SO₄ groups"}, {"frequency_cm-1": 504, "symmetry": "E", "area_percent_of_strongest": null, "kinetic_energy_and_motion": "O 98%; bends SO₄ groups"}, {"frequency_cm-1": 585, "symmetry": "E", "area_percent_of_strongest": null, "kinetic_energy_and_motion": "O 75%, S 24%; bends SO₄ groups"}, {"frequency_cm-1": 585, "symmetry": "A1", "area_percent_of_strongest": null, "kinetic_energy_and_motion": "O 74%, S 26%; bends SO₄ groups"}, {"frequency_cm-1": 596, "symmetry": "A1", "area_percent_of_strongest": null, "kinetic_energy_and_motion": "O 78%, S 22%; bends SO₄ groups"}, {"frequency_cm-1": 598, "symmetry": "E", "area_percent_of_strongest": null, "kinetic_energy_and_motion": "O 79%, S 21%; bends SO₄ groups"}, {"frequency_cm-1": 608, "symmetry": "E", "area_percent_of_strongest": null, "kinetic_energy_and_motion": "O 79%, S 20%; bends SO₄ groups"}, {"frequency_cm-1": 617, "symmetry": "E", "area_percent_of_strongest": null, "kinetic_energy_and_motion": "O 77%, S 21%; bends SO₄ groups"}, {"frequency_cm-1": 661, "symmetry": "E", "area_percent_of_strongest": null, "kinetic_energy_and_motion": "O 75%, S 24%; bends SO₄ groups"}, {"frequency_cm-1": 670, "symmetry": "A1", "area_percent_of_strongest": null, "kinetic_energy_and_motion": "O 76%, S 23%; bends SO₄ groups"}, {"frequency_cm-1": 673, "symmetry": "E", "area_percent_of_strongest": null, "kinetic_energy_and_motion": "O 80%, S 18%; bends SO₄ groups"}, {"frequency_cm-1": 1006, "symmetry": "E", "area_percent_of_strongest": null, "kinetic_energy_and_motion": "O 99%; stretches S–O symmetrically"}, {"frequency_cm-1": 1008, "symmetry": "E", "area_percent_of_strongest": null, "kinetic_energy_and_motion": "O 99%; stretches S–O symmetrically"}, {"frequency_cm-1": 1014, "symmetry": "A1", "area_percent_of_strongest": null, "kinetic_energy_and_motion": "O 98%; stretches S–O symmetrically"}, {"frequency_cm-1": 1096, "symmetry": "A1", "area_percent_of_strongest": null, "kinetic_energy_and_motion": "O 58%, S 42%; stretches S–O antisymmetrically"}, {"frequency_cm-1": 1096, "symmetry": "E", "area_percent_of_strongest": null, "kinetic_energy_and_motion": "O 57%, S 42%; stretches S–O antisymmetrically"}, {"frequency_cm-1": 1102, "symmetry": "E", "area_percent_of_strongest": null, "kinetic_energy_and_motion": "O 56%, S 43%; stretches S–O antisymmetrically"}, {"frequency_cm-1": 1118, "symmetry": "A1", "area_percent_of_strongest": null, "kinetic_energy_and_motion": "O 57%, S 42%; stretches S–O antisymmetrically"}, {"frequency_cm-1": 1134, "symmetry": "E", "area_percent_of_strongest": null, "kinetic_energy_and_motion": "O 57%, S 43%; stretches S–O antisymmetrically"}, {"frequency_cm-1": 1143, "symmetry": "E", "area_percent_of_strongest": null, "kinetic_energy_and_motion": "O 56%, S 44%; stretches S–O antisymmetrically"}, {"frequency_cm-1": 1144, "symmetry": "A1", "area_percent_of_strongest": null, "kinetic_energy_and_motion": "O 56%, S 44%; stretches S–O antisymmetrically"}, {"frequency_cm-1": 1166, "symmetry": "E", "area_percent_of_strongest": null, "kinetic_energy_and_motion": "O 56%, S 43%; stretches S–O antisymmetrically"}, {"frequency_cm-1": 1228, "symmetry": "E", "area_percent_of_strongest": null, "kinetic_energy_and_motion": "O 55%, S 44%; stretches S–O antisymmetrically"}, {"frequency_cm-1": 1598, "symmetry": "E", "area_percent_of_strongest": null, "kinetic_energy_and_motion": "H 91%; bends H₂O groups"}, {"frequency_cm-1": 1605, "symmetry": "A1", "area_percent_of_strongest": null, "kinetic_energy_and_motion": "H 91%; bends H₂O groups"}, {"frequency_cm-1": 3726, "symmetry": "A1", "area_percent_of_strongest": null, "kinetic_energy_and_motion": "H 96%; stretches O–H symmetrically"}, {"frequency_cm-1": 3728, "symmetry": "E", "area_percent_of_strongest": null, "kinetic_energy_and_motion": "H 96%; stretches O–H symmetrically"}, {"frequency_cm-1": 3802, "symmetry": "E", "area_percent_of_strongest": null, "kinetic_energy_and_motion": "H 93%; stretches O–H antisymmetrically"}], "optical_modes_by_where_symmetry_allows_them": {"Raman": "21A1", "infrared": "23A2", "Raman and infrared": "44E"}, "mean_electronic_permittivity": 2.56}, "ground_state": {"method": "r²SCAN", "program": "our DFT code", "energy_above_hull_meV_per_atom": 0, "magnetic_order_without_4f_moments": "none"}, "notes_on_the_results": {"notes": ["By the unsettled areas, the line of largest area above 50 cm⁻¹, at 1014 cm⁻¹ and of symmetry A1, has an efficiency of 69.3 × 10⁻⁹ per cm and steradian, and 31% of the area of all the transverse lines above 50 cm⁻¹. Together, they have 222 × 10⁻⁹ per cm and steradian.", "No strongest line or area counts as a value, since the structure is unstable as calculated.", "In the vibration at 1014 cm⁻¹, with the largest move of an atom taken as 0.1 Å, the first-order changes of length include +0.07 to +0.11 Å for S–O (1.47 to 1.49 Å long), −0.07 to −0.02 Å for Na–O (2.37 to 2.52 Å long, and changing most at 2.41) and −0.07 to 0.00 Å for Tb–O (2.37 to 2.47 Å long, and changing most at 2.40).", "For the three strongest lines by the unsettled areas, the sites with at least 15% of the kinetic energy are: O2 (34%), O4 (23%), O5 (21%) and O3 (21%) in the A1 line at 1014 cm⁻¹; H (96%) in the A1 line at 3726 cm⁻¹; S (43%) and O3 (29%) in the E line at 1166 cm⁻¹. An element's sites are numbered in the structure's order.", "An imaginary frequency means that in r²SCAN the crystal would distort along that vibration. Moving the atoms along the vibration at 143i cm⁻¹ would lower the space group to P3_1.", "An imaginary mode, A2 at 143i cm⁻¹, isn't Raman-active, and so isn't among the lines."]}, "run_times": {"this_property": ["Our DFT code, r²SCAN DFPT Γ-point phonons, permittivity and Born charges with their ground state (45 atoms, 36 k-points): 28 min on 16 vCPUs (AMD EPYC).", "Our DFT code, r²SCAN DFPT Raman tensors and χ⁽²⁾ with their ground state (45 atoms, 18 k-points): 19 min on 16 vCPUs (AMD EPYC).", "Together these used 12 vCPU-hours."]}}